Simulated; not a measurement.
{"formula": "KInAs2O7", "space_group": "P-1", "property": "refractive index and optical absorption", "method": {"name": "r²SCAN by independent particles, moved to HSE06's gap, without excitons, local fields, phonons or spin–orbit coupling", "program": "dft", "known_error": "In our tests on 54 crystals with direct gaps over 1.2 eV, it missed the refractive index measured below the gap by 3% on average, while Abbe numbers were about a quarter too high, and absorption near the edge was often only half the measured."}, "notes": ["The remaining notes are on the crystal's structure and ground state.", "The gap in r²SCAN is typically 20 to 30% too narrow, by our tests."], "structure": {"cell": {"a": 7.729, "b": 8.57, "c": 10.51, "alpha": 88.49, "beta": 89.78, "gamma": 73.97}, "sites": [["K", "2i", 0.1547, 0.457, 0.1759], ["K", "2i", 0.1819, 0.9399, 0.3234], ["In", "2i", 0.2338, 0.7391, 0.908], ["In", "2i", 0.2349, 0.2301, 0.6008], ["As", "2i", 0.1227, 0.6687, 0.6062], ["As", "2i", 0.1617, 0.1482, 0.927], ["As", "2i", 0.4396, 0.3262, 0.8533], ["As", "2i", 0.4513, 0.7943, 0.6348], ["O", "2i", 0.0116, 0.2913, 0.0057], ["O", "2i", 0.0118, 0.7817, 0.4841], ["O", "2i", 0.0674, 0.7803, 0.7373], ["O", "2i", 0.0941, 0.4844, 0.6229], ["O", "2i", 0.1097, 0.1664, 0.772], ["O", "2i", 0.1922, 0.9651, -0.0051], ["O", "2i", 0.2683, 0.4923, 0.8648], ["O", "2i", 0.3345, 0.2661, 0.4144], ["O", "2i", 0.3323, 0.97, 0.5688], ["O", "2i", 0.3522, 0.6473, 0.5755], ["O", "2i", 0.366, 0.6553, 0.0907], ["O", "2i", 0.3731, 0.1839, 0.9516], ["O", "2i", 0.4543, 0.7734, 0.7939], ["O", "2i", 0.4658, 0.2484, 0.7069]], "relaxed_in": "r²SCAN", "starting_structure": "a calculated one from the Materials Cloud three-dimensional crystals database, as copied in the data set Massive Atomic Diversity"}, "values": {"refractive_index_at_long_wavelengths": 1.69, "electronic_permittivity": 2.84, "refractive_index_at_589_nm": 1.71, "refractive_index_at_589_nm_by_polarisation": {"at 55° from a": 1.7, "at 30° from b": 1.7, "at 33° from c": 1.71}, "birefringence_at_long_wavelengths": 0.01, "birefringence_at_589_nm": 0.011, "abbe_number": 47, "onset_of_direct_absorption_at_1_per_μm_eV": 5.14, "onset_above_band_gap_eV": 0.35, "onset_of_direct_absorption_at_10_per_μm_eV": 6.07, "direct_absorption_at_589_nm_per_μm": 0, "efficiency_of_an_ideal_solar_cell_0.5_μm_thick_by_direct_absorption_percent": 0.0}, "ground_state": {"method": "r²SCAN", "program": "dft", "energy_above_hull_meV_per_atom": 0, "magnetic_order": "none"}, "notes_on_the_results": {"notes": ["Every transition is moved up by 1.20 eV, which makes the least direct gap 4.82 eV, as in HSE06. The band gap in HSE06 is 4.79 eV, and without phonons nothing is absorbed between the two.", "The transition across r²SCAN's least direct gap, at Γ, is weak: its Kane energy 2|p|²/m is 0.19 eV, as a mean over polarisations. The first transition at that point whose mean Kane energy is 1 eV or more lies 0.94 eV higher.", "Direct absorption that is under 1 per μm, but can still matter in a thick piece, begins at the least direct gap of 4.82 eV.", "Some polarisation reaches 1 per μm at 4.97 eV, and at 5.47 eV all of them do, a spread of 0.50 eV. The first polarisation lies at 29° from c and the last nearly perpendicular to the ac plane, 85° apart.", "Up to 12 eV, the mean ε₂, smoothed by 0.1 eV, has peaks of 2.2 at 8.4 eV and 2.9 at 11.5 eV.", "The onsets share the error of HSE06's gap. In our tests on crystals other than halides to which it gave 4 to 6 eV, HSE06 missed 14 measured band gaps by 0.4 eV on average, nearly always too narrow, and 28 edges of absorption by as much, either way."]}, "run_times": {"this_property": ["HSE06 single point with band energies (44 atoms, 8 k-points, bands at 5 k-points): 33 s on 32 vCPUs (AMD EPYC).", "r²SCAN single point with independent-particle optics (44 atoms, 32 k-points, 16-point k-mesh for the optics, 327 bands, k·p interpolation between the k-points): 73 s on 16 vCPUs (AMD EPYC).", "r²SCAN single point with independent-particle optics (44 atoms, 32 k-points, 1 k-point for the optics, 78 empty bands): 59 s on 16 vCPUs (AMD EPYC).", "Together these used 53 vCPU-minutes."]}}